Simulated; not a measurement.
{"formula": "Ag3Sn2Ge3P6", "space_group": "I-43m", "property": "point defect", "of": {"defect": "C on P's site"}, "method": {"name": "DD-RSH-CAM supercell at one k-point, with the atoms held where r²SCAN left them after a search in PBEsol, and corrected for its size", "program": "VASP 6.6.1, with our DFT code for the band gap and the permittivities, and pydefect 0.10.1 for the correction", "known_error": "Four deep acceptors' levels were 0.4 to 1.2 eV deeper than measured."}, "notes": ["Those differ slightly, which adds to the error of any difference between the runs, and can by itself fail a check.", "Charges from +1 to −1 were calculated, in a supercell of 56 atoms whose images lie 10.5 Å apart. There, at one mean-value k-point, away from Γ, VASP relaxed eight defect structures with PBEsol, and then, with r²SCAN, the best at each charge that the defect held. A relaxation stops, often at its first step in the second functional, once it is predicted to gain under 4 meV more in the first or 8 meV in the second, and that gain is counted. One that runs out of steps may have up to 50 meV left. The size correction (after Kumagai and Oba) uses a static permittivity of 19.5, from our DFT code's perturbation theory with r²SCAN. That functional gives this crystal a direct gap of only 0.35 eV, so the permittivity is a rough one, from a coarse k-mesh that avoids the points of high symmetry.", "Only the nearest neighbours are listed, so longer bonds may be left out.", "A shallow level's depth isn't the hybrid's own, since the model takes its mass and permittivity from the study in r²SCAN."], "caution": "Some of these results are doubtful; see the notes after them.", "structure": {"cell": {"a": 10.541}, "sites": [["Ag", "12e", 0.1941, 0, 0], ["Sn", "8c", 0.2064, 0.2064, 0.2064], ["Ge", "12d", 0.25, 0.5, 0], ["P", "24g", 0.1253, 0.1253, 0.6341]], "relaxed_in": "r²SCAN", "starting_structure": "a measured one from the Crystallography Open Database"}, "values": {"host_band_gap_eV": 0.4, "stable_charges": [0, -1], "transition_levels": [{"charges": "0/-1", "above_valence_band_eV": 0.02, "below_conduction_band_eV": 0.38, "kind": "shallow acceptor"}]}, "ground_state": {"method": "r²SCAN", "program": "our DFT code", "energy_above_hull_meV_per_atom": 0, "magnetic_order": "none"}, "notes_on_the_results": {"notes": ["VASP then ran DD-RSH-CAM on two of the defect's structures and on the perfect cell, with the atoms held. Those are the states that were stable in r²SCAN or might become so, and the hybrid hasn't tested any other charge. The valence-band top is the perfect cell's highest level, moved by r²SCAN's step from its k-point to the true top, and the gap of 0.4 eV is DD-RSH-CAM's by our DFT code. These values leave out spin–orbit coupling, which hardly changes the ground state's gap. DD-RSH-CAM's share of exact exchange falls from 100% at short range to 5% at long range, which is the inverse of the crystal's electronic permittivity, and is half way between at 0.4 Å.", "As the Fermi level rises through the gap, the defect's charge goes from 0 to −1. (0/−1) is shallow: no deeper state of its hole was found, and a hydrogen-like model with a calculated band mass of 0.64 free-electron masses binds it by roughly 0.023 eV. No positive state was found to be stable in the gap.", "Counting from the valence-band top, the study from r²SCAN's energies, in HSE06's gap of 0.5 eV, has (0/−1) shallow, about 0.023 eV from the valence-band top by a hydrogen-like model.", "At a charge of −1, it has 2 Ge at 1.98 Å, 1 Sn at 2.28 Å and 1 Ag at 2.40 Å, where P had 2 Ge at 2.34 Å, 1 Ag at 2.60 Å and 1 Sn at 2.62 Å.", "In DD-RSH-CAM some of the charge is in a band at a charge of 0, so that state is left out.", "These further numbers aren't settled. A state at a charge of 0 isn't counted, since some of the charge is in a band. If it is counted, then by DD-RSH-CAM's own states, at 0 and −1, (0/−1) lies 0.20 eV above the valence-band top. The energy of so spread a hole depends on the cell. At its one k-point, the perfect crystal's highest filled level lies 0.03 eV below the valence-band top, and the hole gains up to 0.09 eV by exchange with itself.", "The remaining notes are on the crystal's structure and ground state.", "The ground state's band edges weren't searched for again with spin–orbit coupling, so its gap with that may be too wide.", "In r²SCAN, a gap as narrow as this crystal's is often half the real one, or less."]}, "run_times": {"this_property": ["Our DFT code, r²SCAN DFPT permittivity and Born charges with their ground state (28 atoms, 4×4×4 k-mesh, further k-points of its own for the field's response): 3.8 min on 16 vCPUs (AMD EPYC).", "Our DFT code, RPA@r²SCAN dielectric matrix at one q-point with its ground state (28 atoms, 1 k-point, 2,443 empty bands, 100 eV screening cutoff): 76 s on 16 vCPUs (AMD EPYC).", "Our DFT code, DD-RSH-CAM single point (28 atoms, 3×3×3 k-mesh): 3.0 min on 16 vCPUs (AMD EPYC).", "Our DFT code, DD-RSH-CAM's screened stand-in single point with band energies (28 atoms, 3×3×3 k-mesh, bands at 4 k-points): 3.6 min on 32 vCPUs (AMD EPYC).", "Our DFT code, r²SCAN single point (28 atoms, 3×3×3 k-mesh): 25 s on 4 vCPUs (AMD EPYC).", "Our DFT code, HSE06 single point with band energies (28 atoms, 3×3×3 k-mesh, bands at 4 k-points): 2.5 min on 32 vCPUs (AMD EPYC).", "Our DFT code, r²SCAN single point with band energies (28 atoms, 32 k-points, bands at 4 k-points): 43 s on 4 vCPUs (AMD EPYC).", "Our DFT code, r²SCAN DFPT permittivity and Born charges with their ground state (28 atoms, 3×3×3 k-mesh): 13 min on 16 vCPUs (AMD EPYC).", "Our DFT code, r²SCAN DFPT Γ-point phonons with their ground state (28 atoms, 3×3×3 k-mesh): 43 min on 16 vCPUs (AMD EPYC).", "pydefect, finite-size charge corrections, 8 runs: 2 to 3 s each on 4 vCPUs, summing to 17 s.", "Its runs, timed or not, include those on the perfect crystal, and the semilocal search for the defect's structures."]}}